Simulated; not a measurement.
{"formula": "Hf5Co4Pt", "space_group": "P4/mmm", "property": "magnetic ground state among collinear orders", "method": {"name": "r²SCAN", "program": "dft", "known_error": "On metals of V to Ni other than oxides and halides in our tests, it told rightly whether a magnet has a net moment or is an antiferromagnet in 82 of 96, made strong magnets' net moments 14% too large on average, and gave moments to 13 of 22 that have no magnetic order. Its competing phases and elements may have used any of our builds. Put on one zero, their energies agreed within 0.13 meV per atom in nine of ten, but about one magnetic run in fifty ended in another state."}, "notes": ["The moments are spins alone, and a site's is that within a sphere whose radius is about 0.4 of its atom's shortest bond.", "A label such as Hf1 counts that element's sites, in the structure's order.", "The values with spin–orbit coupling rest on a further run, with no atom moved and the spins started along c. All the others leave it out.", "r²SCAN puts the magnetic metals Cr, Fe and Co too low in energy beside many of their compounds, so one that has been made can seem unstable, most of all where that element is among its competing phases.", "Plain r²SCAN's moments in the antiferromagnetic metals that we tested were about right where the measured ones are large, but 1 to 2 μB too high where those are about 2 μB or less. Plain r²SCAN also gives moments, small or large, to many metals that have no magnetic order."], "caution": "Some of these results are doubtful; see the notes after them.", "structure": {"cell": {"a": 3.198, "c": 16.056}, "sites": [["Hf", "1a", 0, 0, 0], ["Hf", "2g", 0, 0, 0.1958], ["Hf", "2g", 0, 0, 0.3923], ["Co", "2h", 0.5, 0.5, 0.0979], ["Co", "2h", 0.5, 0.5, 0.2945], ["Pt", "1d", 0.5, 0.5, 0.5]], "relaxed_in": "r²SCAN", "starting_structure": "a guess, made by putting other elements into a known structure and scaling its cell"}, "values": {"magnetic_order": "antiferromagnetic", "kind_of_order_is_decided_in_this_method": true, "net_moment_μB_per_formula_unit": 0.0, "site_moments_μB": {"Hf1": [0.18, -0.18], "Hf2": [0.17, -0.17], "Hf3": [0.09, -0.09], "Co1": [1.45, -1.45], "Co2": [1.55, -1.55]}, "with_spin_orbit": {"sizes_of_spin_moments_μB": {"Hf": 0.15, "Co": {"from": 1.44, "to": 1.56}}}, "without_it_on_the_same_k_points": {"sizes_of_spin_moments_μB": {"Hf": 0.15, "Co": {"from": 1.44, "to": 1.55}}}, "list_of_orders": [{"order": "the ground state's order (spins opposed in none of the Co1–Co1 pairs at 3.15 Å, none of the Co1–Co2 pairs at 3.16 Å, none of the Co1–Co1 pairs at 3.21 Å, none of the Co2–Co2 pairs at 6.43 Å and all at 6.46 Å)", "energy_meV_per_magnetic_atom": -5.0}, {"order": "parallel spins", "energy_meV_per_magnetic_atom": 0}, {"order": "spins opposed in none of the Co1–Co1 pairs at 3.15 Å, half of the Co1–Co2 pairs at 3.16 Å, none of the Co1–Co1 pairs at 3.21 Å, none of the Co2–Co2 pairs at 6.43 Å and all at 6.46 Å", "energy_meV_per_magnetic_atom": 17.7}, {"order": "spins opposed in all of the Co1–Co1 pairs at 3.15 Å, none of the Co1–Co2 pairs at 3.16 Å, none of the Co1–Co1 pairs at 3.21 Å, none of the Co2–Co2 pairs at 6.43 Å and all at 6.46 Å", "energy_meV_per_magnetic_atom": 19.3}]}, "ground_state": {"method": "r²SCAN", "program": "dft", "energy_above_hull_meV_per_atom": 46}, "notes_on_the_results": {"notes": ["By their coarse meshes of k-points, the list's energies can be several meV off.", "Spins are parallel out to 6.40 Å, and opposed in all of the Co2–Co2 pairs at 6.60 Å and in none of the Co1–Co2 pairs at 7.07 Å.", "This is the lowest state found from 28 collinear starts. The list's distances and energies, per Co, are from rougher runs with fewer k-points, on the structure relaxed from parallel spins. With the two compared states relaxed and with the full k-points, this state lies 6.7 meV per Co below parallel spins. The list leaves out further states, from +29 up."]}}